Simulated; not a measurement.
{"formula": "Ti2GaSi", "space_group": "P2_1/m", "property": "Bader charges", "method": {"name": "r²SCAN, with Bader's analysis of the density", "program": "our DFT code", "known_error": "In our tests on over 100 crystals, our DFT code's and VASP's mean charges of an element differed by 0.01 e in the median, and by about 0.3 e at most, in perchlorates, where our DFT code's match a calculation with all the electrons."}, "notes": ["A Bader charge is not an oxidation state: in a salt it's usually smaller, and in an alloy it also counts how the atoms share the space.", "Our own script averages the atoms' charges, and gives any maximum of the density on a bond between two like atoms of a non-metal or metalloid to those atoms.", "Electrons between the atoms, as in an electride, count as an atom's unless the density has a maximum there."], "values": {"mean_charges_e": {"Ti": 1.26, "Ga": -1.05, "Si": -1.48}, "mean_basin_volumes_Å3": {"Ti": 11.2, "Ga": 19.2, "Si": 20.6}}, "structure": {"cell": {"a": 5.084, "b": 3.641, "c": 7.172, "beta": 110.37}, "sites": [["Ti", "2e", 0.1953, 0.25, 0.4236], ["Ti", "2e", 0.7255, 0.25, 0.9338], ["Ga", "2e", 0.6113, 0.25, 0.2938], ["Si", "2e", 0.1304, 0.25, 0.7936]], "relaxed_in": "r²SCAN", "starting_structure": "a calculated one from the Alexandria database"}, "ground_state": {"method": "r²SCAN", "program": "our DFT code", "energy_above_hull_meV_per_atom": 33, "magnetic_order": "none"}, "run_times": {"this_property": ["Our DFT code, r²SCAN single point with Bader charges (8 atoms, 756 k-points): 13 s on 16 vCPUs (AMD EPYC)."]}}